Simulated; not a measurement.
{"material": "Sb(0001) on TiO₂(101) (anatase structure)", "family": "metal films on oxides and halides", "design": {"metal": "Sb(0001)", "substrate": "anatase(101)"}, "interface": "Sb(0001) on TiO₂(101) (anatase structure)", "metal_structure": "α-arsenic", "model": "A clean film on a clean face, at 0 K. It is strained to a common cell with at least six of its atoms to a layer, and never to a smaller one or a multiple of that, even where the two lattices match, so it usually meets the face at many different sites. The work of adhesion is the work to part them, or twice the metal's surface energy if that is less. The contact angle follows from it by the Young–Dupré equation.", "method": "r²SCAN+rVV10 with PAW at 450 eV, in the DFT code. The learned potential PET-MAD searched for the face's reconstruction and the film's placing, and DFT relaxed the lowest that it found, with the ceramic's lower half held and the film's outer layers rigid. There is no dipole correction. Each material's crystal and surface energy, and an insulator's band edges, were calculated once beforehand, and aren't among this design's timed runs.", "check_against_measurements": {"summary": "The work of adhesion was compared with published wetting, mostly read at second hand (Harding 1970, Ogino 1973, Li 1992, Gladkikh 2015, and others). Nearly all is of liquid drops, whose works were divided by 0.78, the median ratio of the liquids' measured tensions to the calculated surface energies. On 46 pairs, changes were 0.73 J/m² off, against 0.84 for predicting none, but changes of substrate alone were no better than predicting none, and Fe, Co and Ni on silica came out about 1 J/m² too low. So the least change is supported only for a change of metal. A single contact angle, fitted to all pairs, does better, at 0.60. Pairs that reacted in the laboratory were left out, though some are allowed here, such as Ti on MgO. The angle was not scored, and the height and the barrier are unchecked. Three pairs that were found later, on Y₂O₃ and BaTiO₃, were missed by 0.4 to 0.6 J/m², and leave those figures nearly as they are. Only 16 of the listed crystals were compared, so the rest are unchecked, as are films of Sb, Bi and compounds.", "properties": {"work of adhesion": {"bar": "missed, with an error in a change of 0.73 J/m² where at most 0.45 was allowed, and 73% of signs right where 80% were needed", "least_change_taken_as_resolved": "0.8 J/m²"}}, "failed": {"a work of adhesion's change between two substrates": "an error in a change of 0.68 J/m², against a bar of 0.45 and 0.60 for predicting no change"}}, "warnings": ["A barrier below about 1 eV may be no barrier at all, since r²SCAN's Fermi level stops near its own conduction edge, which lies up to 0.8 eV below HSE06's.", "There is no Hubbard U, and no spin unless the metal is a magnet, so electrons that pass to the oxide's cations are poorly described."], "work_of_adhesion_J_per_m2": 0.34, "work_to_part_J_per_m2": 0.34, "work_to_part_before_sides_relax_J_per_m2": 0.36, "work_to_part_by_PET_MAD_J_per_m2": 0.17, "given_back_as_sides_relax_J_per_m2": {"film": 0.01, "ceramic": 0.02}, "contact_angle_degrees": 83, "metal_surface_energy_J_per_m2": 0.3, "ceramic_surface_energy_mean_of_both_faces_J_per_m2": 0.91, "first_layer_above_highest_ceramic_atom_angstrom": 2.55, "first_layer_to_nearest_ceramic_atom": {"Sb–O": {"least_angstrom": 3.06, "mean_angstrom": 3.3, "film_atoms": 6, "film_atoms_near_the_least": 4, "near_means_within_angstrom": 0.35}, "Sb–Ti": {"least_angstrom": 3.45, "mean_angstrom": 3.84, "film_atoms": 6, "film_atoms_near_the_least": 3, "near_means_within_angstrom": 0.35}}, "in_the_top_angstrom_of_a_cell_of_the_bare_face": "2 O and 1 Ti", "area_angstrom2": 96.7, "film_principal_strains": [0.0521, -0.0553], "angle_as_laid_between_film_shortest_in_plane_bond_and_face_shortest_repeat_degrees": 11.8, "k_mesh": [4, 2, 1], "electron_barrier_with_HSE06_edges_eV": 0.38, "ceramic_HSE06_gap_on_its_mesh_eV": 3.67, "barrier_range_over_the_middle_atoms_eV": 0.35, "barrier_definition": "The bulk's HSE06 conduction edge, lined up on the electrostatic potential at the slab's middle atoms, less the slab's r²SCAN+rVV10 Fermi level. The range is the span of those atoms' line-ups. That span is between single sites of a thin, relaxed slab, and isn't the mean's error. In 173 test designs the innermost atoms alone moved the mean by at most about 0.25 eV.", "bulk_HSE06_and_r2SCAN_edges_seconds_on_16_CPUs": 140, "crystals": ["Sb is indexed in R-3m, with a = 4.328 Å, c = 11.344 Å, as DFT relaxed it. It started from the Crystallography Open Database's entry 9009655, which PET-MAD relaxed first."], "structure_relaxed_by_PET_MAD": {"cell_angstrom": [[-6.766, -3.543, 0.0], [7.006, -10.629, 0.0], [0.0, 0.0, 32.205]], "elements": ["O", "O", "O", "O", "O", "Ti", "Ti", "Ti", "Ti", "Ti", "O", "O", "O", "O", "O", "O", "O", "O", "O", "O", "Ti", "Ti", "Ti", "Ti", "Ti", "O", "O", "O", "O", "O", "O", "O", "O", "O", "O", "Ti", "Ti", "Ti", "Ti", "Ti", "O", "O", "O", "O", "O", "O", "O", "O", "O", "O", "Ti", "Ti", "Ti", "Ti", "Ti", "O", "O", "O", "O", "O", "O", "O", "O", "O", "O", "Ti", "Ti", "Ti", "Ti", "Ti", "O", "O", "O", "O", "O", "O", "O", "O", "O", "O", "Ti", "Ti", "Ti", "Ti", "Ti", "O", "O", "O", "O", "O", "Sb", "Sb", "Sb", "Sb", "Sb", "Sb", "Sb", "Sb", "Sb", "Sb", "Sb", "Sb", "Sb", "Sb", "Sb", "Sb", "Sb", "Sb", "Sb", "Sb", "Sb", "Sb", "Sb", "Sb", "Sb", "Sb", "Sb", "Sb", "Sb", "Sb", "Sb", "Sb", "Sb", "Sb", "Sb", "Sb"], "positions_angstrom": [[1.549, -8.618, 5.5], [2.854, -5.076, 5.5], [-2.607, -5.076, 5.5], [-1.302, -1.533, 5.5], [0.244, -12.161, 5.5], [0.039, -8.061, 6.312], [1.344, -4.518, 6.312], [-4.117, -4.518, 6.312], [4.194, -11.604, 6.312], [-1.266, -11.604, 6.312], [-1.104, -9.653, 6.119], [0.202, -6.11, 6.119], [1.507, -2.567, 6.119], [-3.954, -2.567, 6.119], [4.357, -9.653, 6.119], [-1.802, -7.383, 6.902], [-0.496, -3.84, 6.902], [-5.957, -3.84, 6.902], [2.354, -10.926, 6.902], [3.659, -7.383, 6.902], [-2.801, -9.027, 6.95], [-1.495, -5.484, 6.95], [-0.19, -1.941, 6.95], [1.355, -12.57, 6.95], [2.66, -9.027, 6.95], [0.882, -8.372, 7.853], [2.187, -4.829, 7.853], [-3.273, -4.829, 7.853], [-1.968, -1.286, 7.853], [-0.423, -11.915, 7.853], [-2.471, -9.149, 8.957], [-1.166, -5.606, 8.957], [0.14, -2.063, 8.957], [1.684, -12.692, 8.957], [2.99, -9.149, 8.957], [1.305, -8.528, 9.723], [2.61, -4.986, 9.723], [-2.85, -4.986, 9.723], [-1.545, -1.443, 9.723], [-0.0, -12.071, 9.723], [0.304, -10.172, 9.87], [1.61, -6.629, 9.87], [-3.851, -6.629, 9.87], [-2.546, -3.086, 9.87], [5.765, -10.172, 9.87], [-0.447, -7.883, 10.398], [0.859, -4.338, 10.408], [-4.601, -4.339, 10.416], [3.708, -11.426, 10.408], [5.013, -7.884, 10.395], [-1.481, -9.515, 10.485], [-0.176, -5.969, 10.49], [1.125, -2.424, 10.504], [-4.338, -2.424, 10.506], [3.977, -9.514, 10.495], [-3.124, -8.911, 11.339], [-1.818, -5.365, 11.337], [-0.511, -1.818, 11.344], [1.037, -12.448, 11.348], [2.342, -8.908, 11.345], [-1.025, -9.699, 12.409], [0.277, -6.149, 12.42], [1.586, -2.596, 12.447], [-3.862, -2.588, 12.453], [4.451, -9.681, 12.43], [-2.757, -9.04, 13.339], [-1.468, -5.501, 13.338], [-0.147, -1.96, 13.359], [1.418, -12.586, 13.373], [2.723, -9.038, 13.357], [-2.473, -7.137, 13.39], [-1.162, -3.592, 13.391], [-6.602, -3.594, 13.408], [1.719, -10.684, 13.421], [3.011, -7.14, 13.414], [0.988, -8.411, 14.139], [2.281, -4.876, 14.143], [-3.177, -4.869, 14.163], [-1.86, -1.313, 14.184], [-0.308, -11.942, 14.176], [-0.132, -10.003, 13.904], [1.153, -6.464, 13.926], [-4.303, -6.469, 13.96], [-2.977, -2.92, 13.962], [5.34, -10.002, 13.931], [-1.627, -9.407, 14.785], [-0.362, -5.89, 14.79], [0.937, -2.368, 14.822], [2.507, -12.994, 14.836], [3.836, -9.426, 14.813], [5.291, -21.48, 17.476], [3.024, -17.859, 17.371], [0.576, -14.304, 17.38], [0.828, -21.458, 17.452], [-1.603, -17.845, 17.347], [3.025, -24.966, 17.425], [5.274, -18.989, 18.906], [2.911, -15.42, 18.845], [7.583, -22.561, 18.986], [0.724, -18.955, 18.829], [-1.657, -15.442, 18.892], [3.045, -22.574, 19.013], [5.279, -23.506, 21.414], [2.944, -19.963, 21.414], [0.609, -16.42, 21.414], [7.495, -19.963, 21.414], [5.159, -16.42, 21.414], [2.824, -12.878, 21.414], [5.239, -21.144, 22.924], [2.904, -17.602, 22.924], [0.569, -14.059, 22.924], [0.689, -21.144, 22.924], [-1.647, -17.602, 22.924], [3.024, -24.687, 22.924], [5.199, -18.782, 25.195], [2.864, -15.24, 25.195], [7.535, -22.325, 25.195], [0.649, -18.782, 25.195], [-1.686, -15.24, 25.195], [2.984, -22.325, 25.195], [5.279, -23.506, 26.705], [2.944, -19.963, 26.705], [0.609, -16.42, 26.705], [7.495, -19.963, 26.705], [5.159, -16.42, 26.705], [2.824, -12.878, 26.705]]}, "structure_relaxed_by_DFT": {"cell_angstrom": [[-6.766, -3.543, 0.0], [7.006, -10.629, 0.0], [0.0, 0.0, 32.205]], "elements": ["O", "O", "O", "O", "O", "Ti", "Ti", "Ti", "Ti", "Ti", "O", "O", "O", "O", "O", "O", "O", "O", "O", "O", "Ti", "Ti", "Ti", "Ti", "Ti", "O", "O", "O", "O", "O", "O", "O", "O", "O", "O", "Ti", "Ti", "Ti", "Ti", "Ti", "O", "O", "O", "O", "O", "O", "O", "O", "O", "O", "Ti", "Ti", "Ti", "Ti", "Ti", "O", "O", "O", "O", "O", "O", "O", "O", "O", "O", "Ti", "Ti", "Ti", "Ti", "Ti", "O", "O", "O", "O", "O", "O", "O", "O", "O", "O", "Ti", "Ti", "Ti", "Ti", "Ti", "O", "O", "O", "O", "O", "Sb", "Sb", "Sb", "Sb", "Sb", "Sb", "Sb", "Sb", "Sb", "Sb", "Sb", "Sb", "Sb", "Sb", "Sb", "Sb", "Sb", "Sb", "Sb", "Sb", "Sb", "Sb", "Sb", "Sb", "Sb", "Sb", "Sb", "Sb", "Sb", "Sb", "Sb", "Sb", "Sb", "Sb", "Sb", "Sb"], "positions_angstrom": [[1.549, -8.618, 5.5], [2.854, -5.076, 5.5], [-2.607, -5.076, 5.5], [-1.302, -1.533, 5.5], [0.244, -12.161, 5.5], [0.039, -8.061, 6.312], [1.344, -4.518, 6.312], [-4.117, -4.518, 6.312], [4.194, -11.604, 6.312], [-1.266, -11.604, 6.312], [-1.104, -9.653, 6.119], [0.202, -6.11, 6.119], [1.507, -2.567, 6.119], [-3.954, -2.567, 6.119], [4.357, -9.653, 6.119], [-1.802, -7.383, 6.902], [-0.496, -3.84, 6.902], [-5.957, -3.84, 6.902], [2.354, -10.926, 6.902], [3.659, -7.383, 6.902], [-2.801, -9.027, 6.95], [-1.495, -5.484, 6.95], [-0.19, -1.941, 6.95], [1.355, -12.57, 6.95], [2.66, -9.027, 6.95], [0.882, -8.372, 7.853], [2.187, -4.829, 7.853], [-3.273, -4.829, 7.853], [-1.968, -1.286, 7.853], [-0.423, -11.915, 7.853], [-2.471, -9.149, 8.957], [-1.166, -5.606, 8.957], [0.14, -2.063, 8.957], [1.684, -12.692, 8.957], [2.99, -9.149, 8.957], [1.305, -8.528, 9.723], [2.61, -4.986, 9.723], [-2.85, -4.986, 9.723], [-1.545, -1.443, 9.723], [0.0, -12.071, 9.723], [0.304, -10.172, 9.87], [1.61, -6.629, 9.87], [-3.851, -6.629, 9.87], [-2.546, -3.086, 9.87], [5.765, -10.172, 9.87], [-0.45, -7.883, 10.4], [0.857, -4.339, 10.412], [-4.604, -4.338, 10.419], [3.705, -11.425, 10.411], [5.009, -7.883, 10.396], [-1.482, -9.515, 10.496], [-0.177, -5.969, 10.504], [1.124, -2.424, 10.518], [-4.339, -2.424, 10.52], [3.977, -9.514, 10.506], [-3.13, -8.908, 11.335], [-1.827, -5.363, 11.334], [-0.52, -1.816, 11.337], [1.028, -12.445, 11.342], [2.334, -8.906, 11.34], [-1.038, -9.701, 12.412], [0.261, -6.153, 12.424], [1.57, -2.594, 12.452], [-3.878, -2.583, 12.458], [4.438, -9.676, 12.433], [-2.785, -9.03, 13.332], [-1.499, -5.489, 13.334], [-0.174, -1.95, 13.351], [1.396, -12.58, 13.363], [2.699, -9.03, 13.345], [-2.504, -7.13, 13.388], [-1.195, -3.583, 13.377], [-6.632, -3.586, 13.389], [1.691, -10.679, 13.406], [2.98, -7.134, 13.406], [0.969, -8.412, 14.125], [2.257, -4.876, 14.127], [-3.201, -4.866, 14.156], [-1.878, -1.309, 14.175], [-0.323, -11.941, 14.169], [-0.159, -9.998, 13.921], [1.122, -6.46, 13.943], [-4.335, -6.463, 13.986], [-3.006, -2.914, 13.986], [5.313, -9.993, 13.951], [-1.657, -9.399, 14.776], [-0.394, -5.872, 14.78], [0.9, -2.357, 14.815], [2.475, -12.991, 14.83], [3.807, -9.42, 14.804], [5.275, -21.476, 17.469], [3.035, -17.862, 17.333], [0.561, -14.288, 17.332], [0.832, -21.465, 17.428], [-1.604, -17.836, 17.287], [2.999, -24.948, 17.421], [5.276, -18.983, 18.9], [2.908, -15.406, 18.794], [7.566, -22.561, 18.98], [0.72, -18.945, 18.79], [-1.662, -15.442, 18.861], [3.037, -22.56, 19.024], [5.283, -23.505, 21.352], [2.947, -19.962, 21.352], [0.612, -16.419, 21.352], [7.498, -19.962, 21.352], [5.163, -16.419, 21.352], [2.827, -12.876, 21.352], [5.243, -21.143, 22.863], [2.907, -17.6, 22.863], [0.572, -14.057, 22.863], [0.692, -21.143, 22.863], [-1.643, -17.6, 22.863], [3.027, -24.686, 22.863], [5.203, -18.781, 25.134], [2.867, -15.238, 25.134], [7.538, -22.324, 25.134], [0.652, -18.781, 25.134], [-1.683, -15.238, 25.134], [2.987, -22.324, 25.134], [5.283, -23.505, 26.644], [2.947, -19.962, 26.644], [0.612, -16.419, 26.644], [7.498, -19.962, 26.644], [5.163, -16.419, 26.644], [2.827, -12.876, 26.644]]}, "run_times": ["search of a film's placings with PET-MAD (126 atoms): 97 s on 16 vCPUs (AMD EPYC).", "r²SCAN+rVV10 relaxation of a slab, 5 runs (36 to 126 atoms): 19 to 282 s each on 16 vCPUs (AMD EPYC, Intel Xeon).", "r²SCAN+rVV10 levels of a slab (126 atoms): 115 s on 16 vCPUs (Intel Xeon)."]}